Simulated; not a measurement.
{"formula": "W7Mo", "space_group": "R-3m", "property": "Bader charges", "method": {"name": "r²SCAN, with Bader's analysis of the density", "program": "our DFT code", "known_error": "In our tests on over 100 crystals, our DFT code's and VASP's mean charges of an element differed by 0.01 e in the median, and by about 0.3 e at most, in perchlorates, where our DFT code's match a calculation with all the electrons."}, "notes": ["A Bader charge is not an oxidation state: in a salt it's usually smaller, and in an alloy it also counts how the atoms share the space.", "Our own script averages the atoms' charges, and gives any maximum of the density on a bond between two like atoms of a non-metal or metalloid to those atoms.", "Electrons between the atoms, as in an electride, count as an atom's unless the density has a maximum there.", "The values leave out spin–orbit coupling."], "values": {"mean_charges_e": {"W": -0.02, "Mo": 0.16}, "mean_basin_volumes_Å3": {"W": 16.0, "Mo": 14.8}}, "structure": {"cell": {"a": 8.956, "c": 10.97}, "sites": [["W", "6c", 0, 0, 0.1251], ["W", "18h", 0.1666, 0.8334, 0.4583], ["W", "18h", 0.1666, 0.8334, 0.7083], ["Mo", "6c", 0, 0, 0.3751]], "relaxed_in": "r²SCAN", "starting_structure": "a calculated one from the Alexandria database"}, "ground_state": {"method": "r²SCAN", "program": "our DFT code", "energy_above_hull_meV_per_atom": 0, "magnetic_order": "none"}, "run_times": {"this_property": ["Our DFT code, r²SCAN single point with Bader charges (16 atoms, 500 k-points): 30 s on 16 vCPUs (AMD EPYC)."]}}